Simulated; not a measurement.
{"formula": "CaMg5Pd2", "space_group": "Immm", "property": "electric field gradients and quadrupole couplings", "method": {"name": "r²SCAN", "program": "our DFT code", "known_error": "In our tests on 74 crystals, 83 quadrupole couplings of various elements lay typically 10% from the measured ones, and within 25% four times in five, though small ones can be far off."}, "notes": ["The gradients are for atoms at rest. Vzz is the tensor's principal value of largest size. A coupling is the size of eQVzz/h, for the isotope's tabulated quadrupole moment Q (Stone, IAEA, INDC(NDS)-0833, 2021). A site's number counts its element's sites in the structure's order.", "The gradient at Pd is what is left of large parts that cancel. In our repeats of gradients over 0.3 × 10²¹ V/m² that passed our other checks, our DFT code's and VASP's sizes differed by over a quarter at 3 of 36 sites of Pd and 12 of 55 of Pt."], "caution": "Some of these results are doubtful; see the notes after them.", "values": {"sites": {"Ca": {"Vzz_1e21_V_per_m2": 3.0, "asymmetry": 0.07, "isotope": "43Ca", "quadrupole_coupling_size_MHz": 2.96, "highest_NQR_line_MHz": 0.634}, "Mg1": {"Vzz_1e21_V_per_m2": -2.29, "asymmetry": 0.33, "Vzz_axis": "along c (towards a neighbouring Pd)", "isotope": "25Mg", "quadrupole_coupling_size_MHz": 11.0, "highest_NQR_line_MHz": 3.24}, "Mg2": {"Vzz_1e21_V_per_m2": 1.04, "asymmetry": 0.82, "Vzz_axis": "along c", "isotope": "25Mg", "quadrupole_coupling_size_MHz": 5.01, "highest_NQR_line_MHz": 1.36}, "Pd": {"Vzz_1e21_V_per_m2": -1.8, "asymmetry": 0.36, "isotope": "105Pd", "quadrupole_coupling_size_MHz": 28.8, "highest_NQR_line_MHz": 8.43}}}, "structure": {"cell": {"a": 4.265, "b": 8.214, "c": 10.001}, "sites": [["Ca", "2a", 0, 0, 0], ["Mg", "2d", 0.5, 0, 0.5], ["Mg", "8l", 0, 0.1837, 0.3355], ["Pd", "4j", 0.5, 0, 0.2385]], "relaxed_in": "r²SCAN", "starting_structure": "a calculated one from the Alexandria database"}, "ground_state": {"method": "r²SCAN", "program": "our DFT code", "energy_above_hull_meV_per_atom": 40, "magnetic_order": "none"}, "notes_on_the_results": {"notes": ["At Ca and Pd, a coarser mesh of k-points may change the gradient by up to a quarter, or by 0.04 × 10²¹ V/m² where it is small.", "Where the asymmetry is near 1, Vzz's sign and axis say little."]}, "run_times": {"this_property": ["Our DFT code, r²SCAN single point with electric field gradients, 2 runs (8 atoms): 7 s (1,152 k-points) and 15 s (2,304 k-points) on 16 vCPUs (AMD EPYC)."]}}